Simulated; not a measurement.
{"formula": "ScZrIrCu", "space_group": "F-43m", "property": "optical response and colour of a metal", "method": {"name": "r²SCAN", "program": "dft", "known_error": "In our tests on 21 metals, its reflectance near 633 nm missed the measured one by 4 percentage points in the median, but by 19 to 28 in copper, TiN and AuAl₂, and in an earlier test by 38 in VN."}, "notes": ["The spectrum is that of independent particles, without local fields or spin–orbit coupling. The free electrons' damping isn't calculated, but taken as 0.1 eV. The transitions between bands are smeared by 0.1 eV, and their lifetimes, which would smooth peaks and dips, are left out.", "A reflectance is a flat surface's at normal incidence, and the colour is that of its mirror reflection in daylight. They and ε are means over polarisations. The film is free-standing and has that mean ε, and the sunlight is AM1.5G. The sphere is far smaller than the wavelength, and a value for a range is a mean over photon energy. The dip is the lowest clear local minimum from 390 to 750 nm, and its place is only rough.", "r²SCAN puts the filled d bands of Cu too high, so any transitions from them begin too low, in a true metal by some tenths of an eV.", "The lowest plasmon is taken as the first energy at which ε₁ rises through zero with an ε₂ under 2, or under 5 if that zero is sharp. The strongest peak of energy loss can lie far higher. Over 8 eV ε₁ often grazes zero, so the plasmon can be many eV wide, and another zero could have counted. Its energy hasn't been tested against measurement."], "values": {"unscreened_plasma_energy_of_free_electrons_eV": 4.1, "lowest_plasmon_eV": 14.13, "interband_onset_eV": null, "reflectance_percent": {"450 nm": 31, "550 nm": 43, "633 nm": 46, "650 nm": 48}, "permittivity_at_633_nm": {"ε1": -0.84, "ε2": 11}, "dip_in_reflectance": {"wavelength_nm": 440, "reflectance_percent": 30}, "interband_ε2": {"0.5 eV": 57, "0.75 eV": 47, "1 eV": 38, "1.25 eV": 23, "1.5 eV": 16, "2 eV": 11, "3 eV": 7.8, "5 eV": 13}, "plasmonic_quality_−ε1/ε2_at_633_nm": 0.07, "colour_CIELAB": {"L*": 71, "a*": -2, "b*": 12, "C*": 13}, "sunlight_absorbed_by_an_opaque_piece_percent": 45, "daylight_through_a_10_nm_film_percent": 38, "absorption_of_a_small_sphere_in_water_um2_per_um3": {"400 to 700 nm": 19, "700 to 1350 nm": 7.0}, "mean_interband_ε2_from_800_to_2500_nm": 35}, "structure": {"cell": {"a": 6.505}, "sites": [["Sc", "4a", 0, 0, 0], ["Zr", "4b", 0.5, 0.5, 0.5], ["Ir", "4c", 0.25, 0.25, 0.25], ["Cu", "4d", 0.75, 0.75, 0.75]], "relaxed_in": "r²SCAN", "starting_structure": "a calculated one from the Alexandria database"}, "ground_state": {"method": "r²SCAN", "program": "dft", "energy_above_hull_meV_per_atom": 31, "magnetic_order": "none"}, "notes_on_the_results": {"notes": ["The mean ε₁ first rises through zero at 2.01 eV, but with an ε₂ of 11 that is too damped to count as a plasmon. The lowest zero that is sharp, or has little loss, is the plasmon at 14.13 eV.", "Up to 8 eV, the mean ε₂ of the transitions between bands has a local peak of 17 at 4.2 eV. It is already over 1 at 0.3 eV, the lowest energy that is looked at, so no onset is given. A clear window, in which it stays under 1 just above the plasmon, is looked for only where the plasmon lies under 5 eV.", "Between 0.5 and 5 eV, a small sphere of it in water absorbs with its most prominent peak at 2.60 eV, where its cross-section for each volume is 23 μm² per μm³ and ε is 1.8 + 8.5i. By 5 eV that cross-section has risen further, to 38. The sphere's plasmon needs ε₁ near −3.5 and a small ε₂."]}, "run_times": {"this_property": ["r²SCAN single point with independent-particle optics (4 atoms, 1,024 k-points, 67 bands, k·p interpolation between the k-points): 20 s on 4 vCPUs (AMD EPYC)."]}}